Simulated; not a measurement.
{"formula": "Ba3SiO5", "space_group": "P-43m", "property": "Seebeck coefficient against doping and temperature", "of": {"carriers": "holes"}, "method": {"name": "Boltzmann equation at a constant relaxation time, on r²SCAN's bands with spin–orbit coupling", "program": "The DFT code and BoltzTraP2 26.3.1", "known_error": "In our only tests with gaps over 1 eV in r²SCAN, on three oxides and TiCoSb, whose gaps reach 2.2 eV, it fell short of all 14 measured coefficients, typically by a third."}, "notes": ["BoltzTraP2 interpolated the bands from 230 k-points that symmetry leaves distinct, and misses further points near the edges by about 1 meV.", "Each mass is that of one parabolic band with as many holes and the same conductivity or Seebeck coefficient.", "While one sign of carrier conducts, the coefficient depends on how the relaxation time changes with energy, and not on its length. The second set of values has scattering in proportion to the density of states, which in doped crystals missed measurements by more, nearly always falling short, and sometimes had the wrong sign.", "Doping only moves the Fermi level in the static crystal's bands, which is crude at 10²¹ per cm³. Phonon drag and polarons are left out, and whether the crystal can be so doped or so heated isn't calculated.", "The remaining notes are on the crystal's structure and ground state.", "The gap in r²SCAN is typically 20 to 30% too narrow, by our tests."], "caution": "Some of these results are doubtful; see the notes after them.", "values": {"net_doping_per_cm3": [1e+18, 1e+19, 1e+20, 1e+21], "seebeck_coefficient_microvolt_per_K": {"300 K": [768, 570, 372, 181], "600 K": [827, 629, 430, 231], "900 K": [851, 653, 454, 254]}, "seebeck_coefficient_with_scattering_by_density_of_states_microvolt_per_K": {"300 K": [704, 507, 317, 163], "600 K": [828, 630, 433, 244], "900 K": [870, 672, 474, 277]}, "conductivity_over_relaxation_time_1e18_per_ohm_m_s": {"300 K": [0.02, 0.2, 2.0, 20], "600 K": [0.02, 0.2, 2.0, 20], "900 K": [0.02, 0.2, 2.0, 20]}, "fermi_level_below_the_valence_band_top_eV": {"300 K": [-0.15, -0.09, -0.03, 0.04], "600 K": [-0.37, -0.25, -0.13, 0.0], "900 K": [-0.59, -0.41, -0.23, -0.04]}, "conductivity_mass_in_electron_masses": {"300 K": [1.4, 1.4, 1.4, 1.4], "600 K": [1.4, 1.4, 1.4, 1.4], "900 K": [1.4, 1.4, 1.4, 1.4]}, "seebeck_mass_in_electron_masses": {"300 K": [8.4, 8.4, 8.4, 8.1], "600 K": [6.6, 6.6, 6.6, 6.3], "900 K": [5.3, 5.3, 5.3, 5.0]}, "highest_power_factor_over_relaxation_time_1e10_W_per_m_K2_s": {"300 K": 66, "600 K": 110, "900 K": 130}, "doping_at_that_power_factor_per_cm3": {"300 K": 1e+21, "600 K": 1e+21, "900 K": 1e+21}, "seebeck_coefficient_at_that_power_factor_microvolt_per_K": {"300 K": 181, "600 K": 231, "900 K": 254}, "gap_of_these_bands_eV": 3.44}, "structure": {"cell": {"a": 5.488}, "sites": [["Ba", "3c", 0, 0.5, 0.5], ["Si", "1a", 0, 0, 0], ["O", "1b", 0.5, 0.5, 0.5], ["O", "4e", 0.173, 0.173, 0.173]], "relaxed_in": "r²SCAN", "starting_structure": "a calculated one from the Open Quantum Materials Database"}, "ground_state": {"method": "r²SCAN", "program": "dft", "energy_above_hull_meV_per_atom": 89, "magnetic_order": "none"}, "notes_on_the_results": {"notes": ["The bands have a gap of 3.44 eV, against a gap of 3.46 eV without spin–orbit coupling.", "Within 0.3 eV of their top, the valence bands have maxima at Γ (one valley) and at Γ (one valley, shared by 2 bands, 0.03 eV lower).", "The highest power factor is sought among the dopings of 10¹⁷ to 10²¹ per cm³ that give the coefficient the carriers' own sign, and leave the Fermi level within 0.5 eV of the gap. At 300, 600 and 900 K it is still rising at one of those limits.", "The remaining notes are on the crystal's structure and ground state.", "The crystal lies 89 meV per atom above another structure of this formula, a measured one (COD 2106454) in space group I4/mcm."]}, "run_times": {"this_property": ["r²SCAN+SOC single point with band energies (9 atoms, 54 k-points, bands at 19 k-points): 16 s on 4 vCPUs (Intel Xeon).", "r²SCAN+SOC single point with band energies, 2 runs (9 atoms, 54 k-points): 15 s (bands at 67 k-points) and 19 s (bands at 168 k-points) on 16 vCPUs (AMD EPYC).", "BoltzTraP2, band interpolation and Boltzmann transport (9 atoms, 22 bands, 230 irreducible k-points): 9 s on 4 vCPUs (AMD EPYC).", "BoltzTraP2, band interpolation and search for valleys (9 atoms, 22 bands, 230 irreducible k-points): 3 s on 4 vCPUs (AMD EPYC).", "Together these used 11 vCPU-minutes."]}}